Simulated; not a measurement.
{"formula": "Mg3ZnO4", "space_group": "Pmmm", "property": "Bader charges", "method": {"name": "r²SCAN, with Bader's analysis of the density", "program": "our DFT code", "known_error": "In our tests on over 100 crystals, our DFT code's and VASP's mean charges of an element differed by 0.01 e in the median, and by about 0.3 e at most, in perchlorates, where our DFT code's match a calculation with all the electrons."}, "notes": ["Sites are numbered by element in the order of the structure's list, and are given only where an element's atoms differ by 0.05 e or more.", "A Bader charge is not an oxidation state: in a salt it's usually smaller, and in an alloy it also counts how the atoms share the space.", "Our own script averages the atoms' charges, and gives any maximum of the density on a bond between two like atoms of a non-metal or metalloid to those atoms.", "The remaining notes are on the crystal's structure and ground state.", "The gap in r²SCAN is typically 20 to 30% too narrow, by our tests."], "structure": {"cell": {"a": 2.988, "b": 4.219, "c": 5.968}, "sites": [["Mg", "1a", 0, 0, 0], ["Mg", "2t", 0.5, 0.5, 0.2501], ["Zn", "1c", 0, 0, 0.5], ["O", "1e", 0, 0.5, 0], ["O", "1g", 0, 0.5, 0.5], ["O", "2s", 0.5, 0, 0.2447]], "relaxed_in": "r²SCAN", "starting_structure": "a calculated one from the Alexandria database"}, "values": {"mean_charges_e": {"Mg": 1.75, "Zn": 1.31, "O": -1.64}, "charges_of_unlike_sites_e": {"O1": -1.74, "O2": -1.6, "O3": -1.6}, "mean_basin_volumes_Å3": {"Mg": 4.5, "Zn": 8.5, "O": 13.3}}, "ground_state": {"method": "r²SCAN", "program": "our DFT code", "energy_above_hull_meV_per_atom": 23, "magnetic_order": "none"}, "run_times": {"this_property": ["Our DFT code, r²SCAN single point with Bader charges (8 atoms, 490 k-points): 8 s on 4 vCPUs (AMD EPYC)."]}}